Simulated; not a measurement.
{"formula": "Na5EuTaP4", "space_group": "Cc", "property": "band gap", "method": {"name": "HSE06, without phonons or spin–orbit coupling", "program": "our DFT code", "known_error": "In our tests on three rock-salt chalcogenides of divalent europium, HSE06's gap was 1 to 1.5 eV narrower than the measured one, and we have no test on its other compounds."}, "notes": ["The least direct gap is taken within one spin.", "With divalent europium this gap depends on the code: VASP's is usually about 0.3 eV narrower than our DFT code's.", "HSE06 with spin–orbit coupling isn't set up here for magnets.", "Spin–orbit coupling, which is left out, may change this gap.", "Coordinates of k are in the reciprocal axes of the conventional cell.", "The remaining notes are on the crystal's structure and ground state.", "r²SCAN can make the volume of a compound of divalent Eu 5% too small.", "r²SCAN puts europium's filled 4f states too high, so the real gap may be much wider than r²SCAN's.", "The ground state's two gaps alone don't show whether spin–orbit coupling has inverted the bands.", "r²SCAN can choose the wrong magnetic order, or give one to a crystal that really has none."], "caution": "The crystal's structure or ground state is in some doubt; see the notes after the results.", "values": {"band_gap_eV": 1.4, "gap_type": "indirect", "valence_top_at": "zone-boundary point k = (0, 0, 0.5)", "conduction_bottom_at": "Γ", "least_direct_gap_eV": 1.54, "least_direct_gap_at": "Γ", "band_gap_with_spin_orbit_eV": null}, "structure": {"cell": {"a": 9.246, "b": 16.066, "c": 7.271, "beta": 90.98}, "sites": [["Na", "4a", 0, 0.0338, 0], ["Na", "4a", 0.0109, 0.3609, 0.3352], ["Na", "4a", 0.2276, 0.4308, 0.8087], ["Na", "4a", 0.2881, 0.0704, 0.3474], ["Na", "4a", 0.3023, 0.2669, 0.4995], ["Eu", "4a", 0.2086, 0.2357, 0.0064], ["Ta", "4a", 0.0075, 0.165, 0.6107], ["P", "4a", 0.0024, 0.3064, 0.7203], ["P", "4a", 0.0077, 0.1708, 0.2826], ["P", "4a", 0.2174, 0.0975, 0.7303], ["P", "4a", 0.2901, 0.4023, 0.2017]], "relaxed_in": "r²SCAN", "starting_structure": "a guess, made by putting other elements into another crystal's structure, and relaxing or resizing it with learned potentials"}, "ground_state": {"method": "r²SCAN", "program": "our DFT code", "energy_above_hull_meV_per_atom": 0, "band_gap_eV": 0.22, "band_gap_with_spin_orbit_eV": 0.08, "magnetic_order": "ferromagnetic", "kind_of_order_is_decided_in_this_method": false}, "notes_on_the_results": {"notes": ["Both edges belong to the majority spin.", "The remaining notes are on the crystal's structure and ground state.", "The magnetic order is undecided, since the lowest states are too close to rank with confidence.", "The gap depends on the order: in r²SCAN and on the same k-points, another state, with opposed spins and no net moment, has a gap that is 0.06 eV wider."]}, "run_times": {"this_property": ["Our DFT code, HSE06 single point with band energies (22 atoms, 3×3×3 k-mesh, bands at 5 k-points, spin-polarised): 1.8 min on 32 vCPUs (Intel Xeon)."]}}